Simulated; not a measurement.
{"formula": "Na2AgYCl6", "space_group": "R3", "property": "effective masses", "method": {"name": "r²SCAN+rVV10 without spin–orbit coupling or phonons, as the bare bands' conductivity masses, averaged over each edge's carriers at 300 K", "program": "The DFT code and BoltzTraP2 26.3.1", "known_error": "We have no test on bands as narrow as its holes', whose masses depend strongly on the functional, and whose real carriers often hop as small polarons, while in our tests the electrons' masses of 12 semiconductors were 8% off HSE06's."}, "notes": ["A carrier's mass is the harmonic mean over directions.", "The distance to the next band is the least at one k-point, among the states within 0.1 eV of the edge.", "Coordinates of k are in the reciprocal axes of the conventional cell.", "The remaining notes are on the crystal's structure and ground state.", "r²SCAN+rVV10 puts Cu's and Ag's filled d levels too high, so such a compound's gap is typically 1 to 2 eV too narrow, and can close."], "values": {"electron_mass_mₑ": 1.2, "electron_masses_by_direction_mₑ": {"in the ab plane": 1.2, "along c": 1.2}, "electron_density_of_states_mass_mₑ": 2.4, "effective_density_of_conduction_states_at_300_K_per_cm3": 9.4e+19, "conduction_bottom_at": "zone-boundary point k = (0, 0.5, 1)", "distance_to_the_next_conduction_band_eV": 0.48, "hole_mass_mₑ": 6.5, "hole_masses_by_direction_mₑ": {"in the ab plane": 7.9, "along c": 4.8}, "hole_density_of_states_mass_mₑ": 14, "effective_density_of_valence_states_at_300_K_per_cm3": 1.4e+21, "valence_top_at": "near k = (0, 0, 1)", "distance_to_the_next_valence_band_eV": 0.0}, "structure": {"cell": {"a": 6.863, "c": 18.383}, "sites": [["Na", "3a", 0, 0, 0], ["Na", "3a", 0, 0, 0.4916], ["Ag", "3a", 0, 0, 0.2015], ["Y", "3a", 0, 0, 0.6909], ["Cl", "9b", 0.0337, 0.3417, 0.765], ["Cl", "9b", 0.0345, 0.6706, 0.266]], "relaxed_in": "r²SCAN+rVV10", "starting_structure": "a calculated one from the Alexandria database"}, "ground_state": {"method": "r²SCAN+rVV10", "program": "dft", "energy_above_hull_meV_per_atom": 13, "magnetic_order": "none"}, "run_times": {"this_property": ["r²SCAN+rVV10 single point with band energies, 3 runs (10 atoms, 50 k-points): from 13 s (bands at 1 k-point) to 19 s (bands at 17 k-points) on 4 vCPUs (Intel Xeon), summing to 51 s.", "r²SCAN+rVV10 single point with band energies, 4 runs (10 atoms, 50 k-points): from 15 s (bands at 291 k-points) to 30 s (bands at 320 k-points) on 16 vCPUs (Intel Xeon), summing to 95 s.", "BoltzTraP2, band interpolation and Boltzmann transport (10 atoms, 4 bands, 572 irreducible k-points): 15 s on 4 vCPUs (AMD EPYC).", "Together these used 30 vCPU-minutes."]}}